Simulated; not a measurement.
{"formula": "LaB5O9", "space_group": "P2_1/c", "property": "dielectric response", "method": {"name": "r²SCAN perturbation theory, at 0 K", "program": "dft", "known_error": "In our tests against measurements, in r²SCAN, electronic permittivities of main-group and closed-shell compounds were typically 4% too high (65 crystals), and static ones under 20 were 4% off (85, mostly measured at room temperature)."}, "notes": ["The indices and the reflectance, at normal incidence, hold well below the gap and above the vibrations, and the polarisability is by Clausius and Mossotti's relation. A single permittivity is a mean over directions, and the single index and the reflectance follow from the mean electronic permittivity. The principal indices are listed lowest first, and the birefringence is their spread.", "Tensors have x along a and y in the plane of a and b, and a Born tensor is that of the atom at its site's listed position, with a row for each direction of the field. An element's sites are numbered in the structure's order.", "The listed frequencies are harmonic, at Γ and transverse, with each degenerate set given once. Stability away from Γ wasn't calculated.", "The remaining notes are on the crystal's structure and ground state.", "The gap in r²SCAN is typically 20 to 30% too narrow, by our tests."], "structure": {"cell": {"a": 6.45, "b": 11.719, "c": 8.182, "beta": 105.12}, "sites": [["La", "4e", 0.2494, 0.1742, 0.3582], ["B", "4e", 0.1457, 0.0351, 0.7447], ["B", "4e", 0.1886, 0.6299, 0.9083], ["B", "4e", 0.2262, 0.7482, 0.1695], ["B", "4e", 0.2889, 0.0539, 0.0446], ["B", "4e", 0.4821, 0.5983, 0.7738], ["O", "4e", 0.0674, 0.5254, 0.8386], ["O", "4e", 0.1115, 0.7222, 0.7823], ["O", "4e", 0.1379, 0.6601, 0.0659], ["O", "4e", 0.2194, 0.5137, 0.4025], ["O", "4e", 0.2402, 0.1663, 0.0466], ["O", "4e", 0.2792, 0.0999, 0.6758], ["O", "4e", 0.4011, 0.0095, 0.1973], ["O", "4e", 0.4127, 0.699, 0.6629], ["O", "4e", 0.4161, 0.6127, 0.9302]], "relaxed_in": "r²SCAN", "starting_structure": "a measured one from the Crystallography Open Database"}, "values": {"static_permittivity": 8.2, "electronic_permittivity": 2.99, "ionic_permittivity": 5.21, "refractive_index": 1.73, "principal_refractive_indices": [1.718, 1.722, 1.748], "birefringence": 0.03, "reflectance_below_the_gap": 0.071, "electronic_polarisability_Å3_per_formula_unit": 14.2, "static_permittivity_tensor": [[7.64, 0, -0.42], [0, 8.41, 0], [-0.42, 0, 8.56]], "electronic_permittivity_tensor": [[2.95, 0, 0], [0, 2.97, 0], [0, 0, 3.06]], "born_charges_e": [{"site": "La", "mean": 4.18, "tensor": [[4.03, -0.1, -0.08], [-0.12, 4.15, 0.22], [-0.1, 0.31, 4.34]]}, {"site": "B1", "mean": 2.34, "tensor": [[2.82, 0.54, 0.29], [0.5, 1.59, -0.2], [0.33, -0.5, 2.6]]}, {"site": "B2", "mean": 2.59, "tensor": [[2.62, 0.15, -0.03], [0.09, 2.43, 0.19], [-0.07, -0.02, 2.73]]}, {"site": "B3", "mean": 2.1, "tensor": [[2.55, 0.53, -0.4], [0.48, 1.89, 0.82], [-0.22, 0.91, 1.86]]}, {"site": "B4", "mean": 2.19, "tensor": [[0.99, -0.31, 0.39], [-0.51, 2.68, -0.14], [0.5, 0.29, 2.9]]}, {"site": "B5", "mean": 2.55, "tensor": [[2.53, 0.02, 0.18], [-0.02, 2.81, 0.19], [-0.08, 0.19, 2.3]]}, {"site": "O1", "mean": -1.81, "tensor": [[-2.12, -0.06, -0.64], [-0.02, -1.92, -0.16], [-0.58, -0.1, -1.39]]}, {"site": "O2", "mean": -1.73, "tensor": [[-1.84, 0.12, 0.21], [0.05, -1.52, 0.72], [0.18, 0.78, -1.82]]}, {"site": "O3", "mean": -1.73, "tensor": [[-1.54, -0.11, 0.34], [-0.1, -1.65, -0.67], [0.3, -0.74, -2.0]]}, {"site": "O4", "mean": -1.6, "tensor": [[-0.92, 0.05, -0.2], [0.05, -1.25, 0.16], [-0.34, 0.17, -2.62]]}, {"site": "O5", "mean": -1.93, "tensor": [[-1.01, 0.11, 0.24], [0.13, -2.57, 0.37], [0.28, 0.29, -2.22]]}, {"site": "O6", "mean": -1.79, "tensor": [[-2.43, -0.52, 0.14], [-0.38, -1.39, 0.26], [0.18, 0.29, -1.55]]}, {"site": "O7", "mean": -1.81, "tensor": [[-1.12, 0.52, -0.27], [0.59, -2.26, 0.74], [-0.25, 0.57, -2.05]]}, {"site": "O8", "mean": -1.69, "tensor": [[-2.14, 0.36, -0.05], [0.38, -1.8, 0.47], [-0.04, 0.51, -1.14]]}, {"site": "O9", "mean": -1.85, "tensor": [[-2.43, 0.05, -0.11], [0.08, -1.2, -0.24], [-0.08, -0.15, -1.93]]}], "infrared_active_frequencies_cm-1": [93, 110, 122, 137, 140, 141, 149, 150, 170, 179, 187, 193, 198, 211, 218, 224, 230, 246, 260, 262, 272, 303, 303, 345, 347, 373, 385, 401, 405, 433, 436, 447, 462, 505, 514, 524, 541, 567, 573, 586, 590, 603, 622, 642, 650, 656, 664, 675, 685, 688, 700, 741, 741, 755, 759, 802, 813, 831, 831, 867, 890, 917, 921, 929, 963, 974, 979, 999, 1000, 1060, 1066, 1128, 1132, 1144, 1147, 1289, 1294, 1311, 1322, 1328, 1340, 1360, 1376, 1395, 1400, 1418, 1437], "permittivity_that_each_adds": [0.2, 0.37, 0.04, 0.61, 0.54, 0.11, 0.76, 0.04, 0.17, 0.03, 0.23, 0.15, 0.02, 0.18, 0.0, 0.08, 0.0, 0.1, 0.0, 0.01, 0.0, 0.0, 0.0, 0.0, 0.0, 0.0, 0.0, 0.02, 0.05, 0.02, 0.0, 0.0, 0.0, 0.01, 0.0, 0.0, 0.0, 0.0, 0.02, 0.0, 0.0, 0.05, 0.0, 0.04, 0.01, 0.05, 0.02, 0.02, 0.01, 0.0, 0.0, 0.0, 0.02, 0.0, 0.0, 0.01, 0.02, 0.03, 0.0, 0.11, 0.05, 0.03, 0.04, 0.02, 0.24, 0.02, 0.09, 0.01, 0.04, 0.02, 0.03, 0.02, 0.02, 0.03, 0.0, 0.06, 0.0, 0.08, 0.08, 0.01, 0.06, 0.02, 0.01, 0.0, 0.01, 0.02, 0.02], "other_optical_frequencies_cm-1": [71, 88, 101, 104, 113, 124, 130, 131, 147, 153, 161, 169, 172, 187, 188, 198, 216, 230, 235, 250, 252, 270, 282, 292, 311, 313, 330, 355, 357, 387, 409, 413, 432, 437, 450, 457, 471, 494, 516, 533, 578, 580, 597, 598, 606, 618, 643, 651, 665, 676, 677, 691, 706, 708, 720, 727, 760, 771, 788, 796, 858, 873, 889, 894, 915, 918, 938, 948, 970, 971, 988, 1009, 1079, 1092, 1093, 1109, 1135, 1155, 1281, 1286, 1305, 1316, 1327, 1332, 1339, 1379, 1391, 1402, 1428, 1453], "highest_polar_longitudinal_frequency_cm-1": 1488}, "ground_state": {"method": "r²SCAN", "program": "dft", "energy_above_hull_meV_per_atom": 0, "magnetic_order": "none"}, "notes_on_the_results": {"notes": ["Of the 5.21 that the ions add to the mean permittivity, 0.76 comes from the vibration at 149 cm⁻¹ (kinetic energy 46% La, 43% O and 11% B), 0.61 from that at 137 cm⁻¹ (57% La and 33% O) and 0.54 from that at 140 cm⁻¹ (57% O, 28% La and 15% B). The lowest vibration that adds 0.1 or more is at 93 cm⁻¹ (53% La, 37% O and 10% B), and adds 0.20. The polar vibrations' mean frequency, weighted by what each adds and taken over inverse squares, is 168 cm⁻¹.", "The lowest optical vibration's kinetic energy is 51% La, 38% O and 11% B, and the highest one's 68% B and 32% O.", "The structure's symmetry forbids piezoelectricity."]}, "run_times": {"this_property": ["r²SCAN DFPT Γ-point phonons, permittivity and Born charges with their ground state (60 atoms, 20 k-points, further k-points of its own for the field's response): 4.7 min on 16 vCPUs (Intel Xeon)."]}}